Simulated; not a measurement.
{"fragment": "CH2C(O)O", "formula": "C2H2O2", "face": "Ru(0001)", "about": "Part of a network of reactions for the thermal atomic layer deposition of Ru on itself. The slab was cut from the crystal at rev-vdW-DF2's lattice (a = 2.711, c = 4.276 Å), and is 6.4 Å thick, with its lowest 50% of atoms held. In rev-vdW-DF2's tests of this slab with Cl, CO and an adatom, a finer k-mesh than the energies' moved an energy of adsorption by up to 0.01 eV (0.5%), a wider cell (where the site was the same) by 0.01 eV (0.6%), and more held layers by 0.07 eV (3.3%), where the percentages are of those energies' mean size.", "method": "Plane-wave PAW DFT. rev-vdW-DF2 made the structures and vibrations, from starts that learned potentials proposed, and r²SCAN+rVV10, optB88-vdW and RPBE are single points on those structures. optB88-vdW is close kin to rev-vdW-DF2, so their agreement shows little, and RPBE has no dispersion, so it binds large fragments too weakly. A star marks what is adsorbed. Each fragment is alone in its cell on a clean face, where a film that grows is crowded and rough. Energies are electronic, with no zero-point energy unless they say so. The slab is Ru64, with its lowest 32 atoms held, in a cell of 1.02 nm² by 22.5 Å, with a dipole correction. Its k-mesh is 2×2 shifted for structures and 3×3 shifted for energies, which are extrapolated from a Gaussian smearing of 0.2 eV. Each energy had a search for lower electronic states. rev-vdW-DF2's also tested for a magnet, and the other methods have spin only where it found one. Free molecules and solids were relaxed in rev-vdW-DF2 too, in cells and meshes of their own, and each method has one cutoff for them and the slab. Atoms count as bonded within 1.22 times the sum of their covalent radii plus 0.1 Å, and hollows of different stacking aren't told apart. Wavenumbers are with the slab held still, so by the reduced mass the stretch of a bond to one of its atoms is too low, by up to about half where that atom is much the lighter.", "search": "The learned potential PET-MAD relaxed 112 starts, which were made by docking it at random sites. It then tried 64 changes to the lowest. Another learned potential relaxed 144 more starts. DFT relaxed 2 of the proposed structures.", "known_errors": ["Against 9 binding energies of H, O and small molecules on Ru, Rh and Ir, derived from measurements, the mean absolute error was 0.33 eV (29% of the mean size) in rev-vdW-DF2, 0.49 (43%) in r²SCAN+rVV10, 0.33 (29%) in optB88-vdW and 0.29 (25%) in RPBE. In rev-vdW-DF2, all of them were too strong. RPBE's error is mostly that of NH₃ and two alkanes, which it binds too weakly or not at all. In rev-vdW-DF2, 7 differences between them of over 0.2 eV (0.61 on average) were 25% off, and 100% had the right sign. So rev-vdW-DF2 missed our pass mark (0.2 eV and 25%, with differences under 50% off and 85% right in sign). Trends between faces are barely tested. No measured case had a halogen, a precursor or a large ligand, or was on Mo or a compound.", "A random 75 early fragments were searched again, about three times as hard and from another seed. In rev-vdW-DF2 that found a state over 0.1 eV lower (3% of a mean formation energy) in 6 of them, by at most 0.8 eV. The larger ones among them had had about 50 to 65 starts on PET-MAD, where later ones have 112."], "formation_energy_eV": {"reaction": "2 CH4(g) + 2 H2O(g) → CH2C(O)O* + 5 H2(g)", "rev-vdW-DF2": 1.6, "r²SCAN+rVV10": 1.68, "optB88-vdW": 1.52, "RPBE": 2.99, "range": "1.47 eV, 75% of their mean size (0.16 eV without RPBE)", "signs": "agree"}, "in_rev-vdW-DF2": {"bonded": "C to 1 Ru; O to 1 Ru (×2)", "bonds_to_the_slab_Å": {"C1–Ru(s)": [2.19], "O5–Ru(s)": [2.05], "O6–Ru(s)": [2.05]}, "own_bonds_Å": {"C1–H2": 1.09, "C1–H3": 1.09, "C1–C4": 1.46, "C4–O5": 1.31, "C4–O6": 1.31}, "bader_charge_e": -0.88, "bader_charges_e": {"C1": -0.15, "H2": 0.04, "H3": 0.04, "C4": 1.29, "O5": -1.05, "O6": -1.05}, "work_function_eV": {"clean": 5.3, "with_it": 5.3}, "d_band_centre_of_the_bonded_atoms_when_clean_eV": -1.46, "largest_move_of_a_slab_atom_Å": 0.05, "wavenumbers_cm-1": "118 131 141 346 363 386 452 572 676 692 889 923 989 1245 1248 1400 2997 3077", "poses_and_their_eV_above_it_on_the_structures_mesh": [["C to 1 Ru; O to 1 Ru (×2)", 0.0], ["C to 1 Ru; O to 1 Ru (×2)", 0.05]], "structure_Å": "C1 0.00 0.00 2.21; H2 -0.09 1.00 2.63; H3 0.82 -0.59 2.63; C4 -1.26 -0.72 2.09; O5 -2.40 -0.07 2.05; O6 -1.27 -2.04 2.05; Ru(s) 0.20 0.12 0.03; Ru(s) -2.56 0.12 0.01; Ru(s) -1.18 -2.27 0.02"}, "run_times": ["a search for a fragment's poses with the learned potential PET-MAD (70 atoms): 250 s on 16 vCPUs (AMD EPYC).", "relaxations with a learned potential, and not DFT (70 atoms): 12 s on one shared H100.", "rev-vdW-DF2 relaxation of a slab, 3 runs (64 to 70 atoms): 29 to 50 s each on 16 vCPUs (AMD EPYC).", "rev-vdW-DF2 single point on a slab, with a search for lower electronic states, 3 runs (64 to 70 atoms): 16 to 310 s each on 16 vCPUs (AMD EPYC).", "r²SCAN+rVV10 single point on a slab, with a search for lower electronic states, 2 runs (64 to 70 atoms): 130 to 150 s each on 16 vCPUs (AMD EPYC).", "optB88-vdW single point on a slab, with a search for lower electronic states, 2 runs (64 to 70 atoms): 32 to 58 s each on 16 vCPUs (AMD EPYC).", "RPBE single point on a slab, with a search for lower electronic states, 2 runs (64 to 70 atoms): 24 to 42 s each on 16 vCPUs (AMD EPYC).", "rev-vdW-DF2 force constants of an adsorbate by finite differences in the DFT code (70 atoms): 397 s on 16 vCPUs (AMD EPYC)."]}